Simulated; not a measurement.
{"formula": "Pt3O4", "space_group": "Pm-3n", "property": "electron–phonon coupling and superconductivity", "method": {"name": "An attempt at harmonic phonons and their coupling to the electrons by linear response in r²SCAN, without spin–orbit coupling", "program": "dft", "known_error": "In our tests, several metals that have been made had an imaginary phonon in PBEsol, and of the 48 that didn't, three had one in r²SCAN."}, "structure": {"cell": {"a": 5.594}, "sites": [["Pt", "6c", 0.25, 0, 0.5], ["O", "8e", 0.25, 0.25, 0.25]], "relaxed_in": "r²SCAN", "starting_structure": "a measured one from the Crystallography Open Database"}, "values": {"electron_phonon_coupling_lambda": null, "superconducting_temperature_K": null}, "ground_state": {"method": "r²SCAN", "program": "dft", "energy_above_hull_meV_per_atom": 0, "magnetic_order": "none"}, "notes_on_the_results": {"notes": ["No value is given. In r²SCAN it has an imaginary harmonic phonon, of 8.6i meV at Γ. The crystal may distort, or be held by its atoms' own motion, or the functional may be wrong. In that phonon, O has 100% of the atoms' mean square displacement. Of the mean square motion between O and its nearest neighbours (Pt), nearly all is across the bonds. The run stops at the first phonon past about 2.5i meV, so any that it hadn't reached may be more strongly imaginary. Spin–orbit coupling is left out, which may matter with Pt."]}, "run_times": {"this_property": ["r²SCAN single point, 2 runs (14 atoms): 6 s (54 k-points) and 13 s (500 k-points) on 4 vCPUs (AMD EPYC).", "r²SCAN relaxation (14 atoms, 256 k-points, 2 steps): 12 s on 4 vCPUs (AMD EPYC).", "r²SCAN DFPT electron–phonon coupling with its ground state, Boltzmann resistivity and Eliashberg equations, stopped early after an imaginary phonon (14 atoms, 6×6×6 k-mesh, 2×2×2 q-mesh): 76 s on 60 vCPUs (AMD EPYC).", "Together these used 78 vCPU-minutes."]}}